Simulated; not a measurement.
{"formula": "CaFeGe2O6", "space_group": "C2/c", "property": "surface energy and band edges", "of": {"face": "(1 1 0)", "termination": "O, with Fe at 0.48 Å beneath it as cut"}, "method": {"name": "r²SCAN+U (U = 2.5 eV on Fe) on a slab", "program": "dft"}, "notes": ["The cut breaks 11.0 Fe–O (2.16 to 2.17 Å) and 5.5 Ca–O (2.36 Å) bonds per nm², for the two new faces together.", "In the slab, the orbitals that have a U started from the crystal's own filling. The free atoms were slightly shaken. The outer ions' other fillings weren't searched, and one may lie lower.", "The slab is bare and stoichiometric. A learned potential (PET-OMat) chose its cut and starting positions, from which r²SCAN+U relaxed it.", "The remaining notes are on the crystal's structure and ground state.", "In our tests on oxides, the gap in r²SCAN with a U missed measured ones by 0.5 eV on average, and was about as often too wide as too narrow.", "r²SCAN+U can choose the wrong magnetic order, or give one to a crystal that really has none."], "caution": "Some of these results are doubtful; see the notes after them.", "structure": {"cell": {"a": 10.187, "b": 9.056, "c": 5.434, "beta": 103.83}, "sites": [["Ca", "4e", 0, 0.1948, 0.25], ["Fe", "4e", 0, 0.588, 0.25], ["Ge", "8f", 0.2139, 0.0985, 0.7714], ["O", "8f", 0.1117, 0.4053, 0.142], ["O", "8f", 0.1323, 0.258, 0.652], ["O", "8f", 0.1427, 0.0332, 0.0233]], "relaxed_in": "r²SCAN+U (U = 2.5 eV on Fe)", "starting_structure": "a calculated one from the Materials Project", "slab": {"atoms": 80, "thickness_A": 13.4, "surface_cell": {"a": 5.43, "b": 13.63, "gamma": 79.7}}}, "values": {"surface_energy_J_per_m2": null, "ionisation_energy_eV": null, "electron_affinity_eV": null}, "ground_state": {"method": "r²SCAN+U", "program": "dft", "energy_above_hull_meV_per_atom": 6, "magnetic_order": "antiferromagnetic"}, "notes_on_the_results": {"notes": ["Those differ slightly, which adds to the error of any difference between the runs, and can by itself fail a check.", "The slab, or the cell that it's set against, may not have kept the crystal's state of spins and orbitals. So its figures are unreliable, and none is given as a value."], "on_the_method": {"known_error": "None applies, since it gives no value."}}, "run_times": {"this_property": ["The learned potential PET-OMat, first guess at the structure, which DFT may not use (40 atoms): 12 s on 4 vCPUs (AMD EPYC).", "The learned potential PET-OMat, screening and relaxations of candidate slabs, 4 runs: from 2.1 min (at most 96 atoms, 1 face) to 26 min (at most 200 atoms, 11 faces) on 16 vCPUs (AMD EPYC), summing to 38 min.", "r²SCAN+U relaxation in a fixed cell, 7 runs (spin-polarised): from 1.8 min (40 atoms, 24 k-points, 7 steps) to 6.8 min (120 atoms, 6 k-points, cell with vacuum, 6 steps) on 16 vCPUs (AMD EPYC), summing to 29 min.", "r²SCAN+U single point, 9 runs (spin-polarised): from 16 s (40 atoms, 32 k-points) to 3.4 min (120 atoms, 8 k-points, cell with vacuum) on 16 vCPUs (AMD EPYC), summing to 11 min.", "r²SCAN+U relaxation in a fixed cell, with its SCF unconverged (80 atoms, 6 k-points, spin-polarised, cell with vacuum): 24 min on 16 vCPUs (AMD EPYC).", "r²SCAN+U relaxation in a fixed cell (80 atoms, 6 k-points, spin-polarised, cell with vacuum, 11 steps): 1.9 h on 32 vCPUs (AMD EPYC).", "r²SCAN+U single point with band energies, 2 runs (spin-polarised): 14 s (40 atoms, 16 k-points, bands at 1 k-point) and 6.7 min (120 atoms, 8 k-points, bands at 22 k-points, cell with vacuum) on 16 vCPUs (AMD EPYC).", "HSE06 single point with band energies, 2 runs (40 atoms, 16 k-points, bands at 1 k-point, spin-polarised): 45 to 61 s each on 32 vCPUs (AMD EPYC).", "PBEsol+U single point, 2 runs (40 atoms, 6 k-points, spin-polarised): 15 to 16 s each on 4 vCPUs (AMD EPYC).", "PBEsol+U search for the lowest filling of the orbitals (40 atoms, 6 k-points, spin-polarised, light settings): 2.0 min on 4 vCPUs (AMD EPYC).", "HSE06 single point (80 atoms, 6 k-points, spin-polarised, cell with vacuum): 3.9 h on 32 vCPUs (AMD EPYC).", "Together these used 215 vCPU-hours.", "These runs were for 4 cuts of its faces together."]}}